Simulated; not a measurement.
{"material": "amorphous Mg₅₆Si₄₄ oxynitride with 39% N", "family": "silicate, aluminate and oxynitride glasses", "design": {"Al": 0, "Mg": 56, "Sr": 0, "La": 0, "Y": 0, "Sc": 0, "Ta": 0, "Ti": 0, "nitrogen": 39}, "nominal_atomic_percent": {"Mg": 25.4, "Si": 19.95, "O": 33.34, "N": 21.31}, "method": "A learned potential (a NEP fitted to r²SCAN) cooled 16 melts of about 400 atoms from 3981 K at 7 K/ps in LAMMPS. Anions were kept from pairing in the melts, and any percentage of N in the name is of the anions. The densities and neighbours are the potential's, at 300 K, over the 16 that stayed amorphous. The mean coordination counts the anions around a cation, which lie within 2.7 Å of Mg and 2.1 Å of Si, or 0.1 Å more for nitrogen. The neighbours are counted in the same way. The rest are means over small cells, which the potential quenched faster. r²SCAN in the DFT code relaxed the atoms without spin, in a cell whose volume the potential had set, and HSE06 was run on the result. A gap lies between a cell's highest filled and lowest empty levels at Γ, so tail and defect states count. The formation energy is from the elements' crystals and O₂ and N₂ molecules, with no correction. The quench is many orders of magnitude faster than any real melt's, and the glass has no hydrogen or pores, so a deposited film may be denser or lighter. This composition may crystallise, unmix or lose nitrogen when it is really melted.", "check_against_measurements": {"summary": "This method's density was compared with 56 measurements on bulk silicate, aluminate and oxynitride glasses, of which 23 were new after the potential's last refit. It was 4% low on average and 11% low at worst, in the only glass with Ta, and a change between two glasses was off by 3.7% (root mean square). Only one glass had Ti, and every one with nitrogen also had Mg, Sr, Sc, Y or La. The number density is the same quantity over the known mean mass, so it has the same errors. No deposited film was compared, and nor was any gap, formation energy or coordination number.", "properties": {"density": {"bar": "met", "least_change_taken_as_resolved": "8%"}, "number density": {"bar": "met", "least_change_taken_as_resolved": "8%"}}}, "density_g_per_cm3": {"mean": 2.839, "standard_error": 0.009}, "atoms_per_nm3": {"mean": 85.082, "standard_error": 0.26}, "mean_coordination": {"mean": 4.418, "standard_error": 0.011}, "formation_energy_ev_per_atom": {"mean": -2.15, "standard_error": 0.011}, "r2scan_gap_ev": {"mean": 3.139, "standard_error": 0.046}, "hse06_gap_ev": {"mean": 3.995, "standard_error": 0.047}, "each_glass_density_g_per_cm3": [2.854, 2.765, 2.848, 2.821, 2.788, 2.872, 2.833, 2.858, 2.848, 2.851, 2.898, 2.855, 2.809, 2.847, 2.879, 2.801], "neighbours": {"Mg": {"O": {"number": 3.152, "distance_angstrom": 2.095}, "N": {"number": 1.595, "distance_angstrom": 2.201}}, "Si": {"O": {"number": 1.825, "distance_angstrom": 1.66}, "N": {"number": 2.174, "distance_angstrom": 1.728}}}, "small_cells": {"asked": 6, "relaxed": 6, "with_hse06": 6, "whose_relaxation_ended_early": 0, "with_crystalline_order": 0}, "run_times": ["a learned potential's quench at 7 K/ps in LAMMPS, 4 melts to a run, 4 runs (397 to 401 atoms): 5,883 to 5,968 s each on 4 vCPUs (AMD EPYC).", "a learned potential's quench of 6 small cells in LAMMPS (84 atoms): 330 s on 4 vCPUs (AMD EPYC).", "r²SCAN relaxation, 6 runs (77 to 84 atoms): 32 to 41 s each on 16 vCPUs (AMD EPYC).", "r²SCAN single point, 6 runs (77 to 84 atoms): 8 to 10 s each on 16 vCPUs (AMD EPYC, Intel Xeon).", "HSE06 single point, 6 runs (77 to 84 atoms): 13 to 23 s each on 16 vCPUs (AMD EPYC, Intel Xeon)."]}